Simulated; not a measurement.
{"formula": "BiGaSnO5", "space_group": "C2/c", "property": "band gap under pressure", "method": {"name": "r²SCAN, from cells of slightly less and more volume with the shape and atoms relaxed, at 0 K", "program": "dft", "known_error": "In our tests of r²SCAN on nine mostly stiff crystals without moments, the gap's dE/d ln V was on average 1.0 eV from the measured one and its dE/dP 7 meV per GPa, though a soft crystal's error per GPa can be many times that."}, "notes": ["The slopes leave out spin–orbit coupling, which can change them.", "The remaining notes are on the crystal's structure and ground state.", "With spin–orbit coupling a gap in r²SCAN is usually too narrow, so it needn't be nearer the real one than the gap without."], "caution": "Some of these results are doubtful; see the notes after them.", "structure": {"cell": {"a": 6.805, "b": 9.292, "c": 7.356, "beta": 113.64}, "sites": [["Bi", "4e", 0, 0.3271, 0.25], ["Ga", "4e", 0, 0.6787, 0.25], ["Sn", "4a", 0, 0, 0], ["O", "4e", 0, 0.086, 0.25], ["O", "8f", 0.111, 0.2085, 0.6067], ["O", "8f", 0.1865, 0.4462, 0.9302]], "relaxed_in": "r²SCAN", "starting_structure": "a calculated one from the Alexandria database"}, "values": {"gap_slope_with_pressure_meV_per_GPa": null, "gap_slope_with_log_volume_eV": null, "least_direct_gap_slope_with_log_volume_eV": null, "hydrostatic_bulk_modulus_GPa": 107}, "ground_state": {"method": "r²SCAN", "program": "dft", "energy_above_hull_meV_per_atom": 61, "band_gap_eV": 2.43, "band_gap_with_spin_orbit_eV": 2.04, "magnetic_order": "none"}, "notes_on_the_results": {"notes": ["With 2% less and more volume (steps of 0.02 in ln V), and the shape and atoms relaxed, the pressure changes by +2.24 and −2.04 GPa, which is a bulk modulus of 107 GPa. Each 1% of volume changes a by 0.57%, b by 0.16% and c by 0.48%, and the angles too.", "The r²SCAN gap changes by +67 meV when squeezed and by −42 meV when stretched. Those make no single slope. The squeezed side alone gives a dE/d ln V of −3.36 eV and the stretched side −2.11, and neither counts as a result.", "The least direct gap changes by +67 meV when squeezed and by −42 meV when stretched. Those make no single slope. The squeezed side alone gives a dE/d ln V of −3.36 eV and the stretched side −2.11, and neither counts as a result.", "A small strain leads to a lower energy, so the structure may be unstable, and these results are for it with its symmetry kept.", "The remaining notes are on the crystal's structure and ground state.", "Without spin–orbit coupling, a wide gap in r²SCAN of an oxide of Bi is typically within about 10% of the measured edge of absorption."]}, "run_times": {"this_property": ["r²SCAN relaxation in a fixed cell, 7 runs (16 atoms, 175 k-points): from 12 s (1 step) to 26 s (5 steps) on 16 vCPUs (AMD EPYC), summing to 2.2 min.", "r²SCAN single point with band energies, 3 runs (16 atoms, bands at 58 k-points): from 8 s (45 k-points) to 9 s (48 k-points) on 16 vCPUs (AMD EPYC), summing to 25 s.", "Together these used 43 vCPU-minutes."]}}